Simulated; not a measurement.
{"formula": "Sr2Rh4Ge3Sb", "space_group": "P-4m2", "property": "Bader charges", "method": {"name": "r²SCAN, with Bader's analysis of the density", "program": "our DFT code", "known_error": "In our tests on over 100 crystals, our DFT code's and VASP's mean charges of an element differed by 0.01 e in the median, and by about 0.3 e at most, in perchlorates, where our DFT code's match a calculation with all the electrons."}, "notes": ["Sites are numbered by element in the order of the structure's list, and are given only where an element's atoms differ by 0.05 e or more.", "A Bader charge is not an oxidation state: in a salt it's usually smaller, and in an alloy it also counts how the atoms share the space.", "Our own script averages the atoms' charges, and gives any maximum of the density on a bond between two like atoms of a non-metal or metalloid to those atoms.", "Electrons between the atoms, as in an electride, count as an atom's unless the density has a maximum there.", "The values leave out spin–orbit coupling."], "values": {"mean_charges_e": {"Sr": 1.4, "Rh": -0.76, "Ge": 0.02, "Sb": 0.19}, "charges_of_unlike_sites_e": {"Rh1": -0.62, "Rh2": -0.61, "Rh3": -0.91}, "mean_basin_volumes_Å3": {"Sr": 17.6, "Rh": 21.2, "Ge": 17.9, "Sb": 21.4}}, "structure": {"cell": {"a": 4.363, "c": 10.253}, "sites": [["Sr", "2g", 0, 0.5, 0.2451], ["Rh", "1a", 0, 0, 0], ["Rh", "1b", 0.5, 0.5, 0], ["Rh", "2g", 0, 0.5, 0.6342], ["Ge", "1c", 0.5, 0.5, 0.5], ["Ge", "2g", 0, 0.5, 0.8797], ["Sb", "1d", 0, 0, 0.5]], "relaxed_in": "r²SCAN", "starting_structure": "a calculated one from the Alexandria database"}, "ground_state": {"method": "r²SCAN", "program": "our DFT code", "energy_above_hull_meV_per_atom": 88, "magnetic_order": "none"}, "run_times": {"this_property": ["Our DFT code, r²SCAN single point with Bader charges (10 atoms, 432 k-points): 55 s on 4 vCPUs (Intel Xeon)."]}}